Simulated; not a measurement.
{"formula": "LaMo2B6", "space_group": "Immm", "property": "Bader charges", "method": {"name": "r²SCAN, with Bader's analysis of the density", "program": "our DFT code", "known_error": "In our tests on over 100 crystals, our DFT code's and VASP's mean charges of an element differed by 0.01 e in the median, and by about 0.3 e at most, in perchlorates, where our DFT code's match a calculation with all the electrons."}, "notes": ["Sites are numbered by element in the order of the structure's list, and are given only where an element's atoms differ by 0.05 e or more.", "A Bader charge is not an oxidation state: in a salt it's usually smaller, and in an alloy it also counts how the atoms share the space.", "Our own script averages the atoms' charges, and gives any maximum of the density on a bond between two like atoms of a non-metal or metalloid to those atoms.", "Electrons between the atoms, as in an electride, count as an atom's unless the density has a maximum there."], "structure": {"cell": {"a": 3.195, "b": 7.029, "c": 8.606}, "sites": [["La", "2a", 0, 0, 0], ["Mo", "4j", 0.5, 0, 0.345], ["B", "4h", 0, 0.1539, 0.5], ["B", "8l", 0, 0.2367, 0.305]], "relaxed_in": "r²SCAN", "starting_structure": "a calculated one from the Alexandria database"}, "values": {"mean_charges_e": {"La": 1.5, "Mo": 0.91, "B": -0.55}, "charges_of_unlike_sites_e": {"B1": -0.62, "B2": -0.52}, "mean_basin_volumes_Å3": {"La": 18.4, "Mo": 12.4, "B": 8.9}}, "ground_state": {"method": "r²SCAN", "program": "our DFT code", "energy_above_hull_meV_per_atom": 67, "magnetic_order": "none"}, "run_times": {"this_property": ["Our DFT code, r²SCAN single point with Bader charges (9 atoms, 1,029 k-points): 30 s on 4 vCPUs (AMD EPYC)."]}}